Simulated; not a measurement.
{"formula": "Ba2YFe3O8", "space_group": "P4/mmm", "property": "Bader charges", "method": {"name": "r²SCAN+U (U = 2.5 eV on Fe), with Bader's analysis of the density", "program": "our DFT code", "known_error": "In our tests on over 100 crystals, our DFT code's and VASP's mean charges of an element differed by 0.01 e in the median, and by about 0.3 e at most, in perchlorates, where our DFT code's match a calculation with all the electrons."}, "notes": ["Sites are numbered by element in the order of the structure's list, and are given only where an element's atoms differ by 0.05 e or more.", "A Bader charge is not an oxidation state: in a salt it's usually smaller, and in an alloy it also counts how the atoms share the space.", "Our own script averages the atoms' charges, and gives any maximum of the density on a bond between two like atoms of a non-metal or metalloid to those atoms.", "The remaining notes are on the crystal's structure and ground state.", "In our tests on oxides, the gap in r²SCAN with a U missed measured ones by 0.5 eV on average, and was about as often too wide as too narrow.", "r²SCAN+U can choose the wrong magnetic order, or give one to a crystal that really has none."], "structure": {"cell": {"a": 3.924, "c": 11.836}, "sites": [["Ba", "2g", 0, 0, 0.3375], ["Y", "1a", 0, 0, 0], ["Fe", "1d", 0.5, 0.5, 0.5], ["Fe", "2h", 0.5, 0.5, 0.1599], ["O", "2e", 0, 0.5, 0.5], ["O", "2h", 0.5, 0.5, 0.3155], ["O", "4i", 0, 0.5, 0.1173]], "relaxed_in": "r²SCAN+U (U = 2.5 eV on Fe)", "starting_structure": "a calculated one from the Materials Project"}, "values": {"mean_charges_e": {"Ba": 1.56, "Y": 2.26, "Fe": 1.81, "O": -1.35}, "charges_of_unlike_sites_e": {"Fe1": 1.87, "Fe2": 1.78, "O1": -1.34, "O2": -1.31, "O3": -1.38}, "mean_basin_volumes_Å3": {"Ba": 21.3, "Y": 12.1, "Fe": 8.3, "O": 12.8}}, "ground_state": {"method": "r²SCAN+U", "program": "our DFT code", "energy_above_hull_meV_per_atom": 1, "magnetic_order": "antiferromagnetic"}, "run_times": {"this_property": ["Our DFT code, r²SCAN+U single point with Bader charges (28 atoms, 100 k-points, spin-polarised): 25 s on 16 vCPUs (AMD EPYC)."]}}